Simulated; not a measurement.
{"formula": "BaNb2O6", "space_group": "P4/m", "property": "spin–orbit splittings at the band edges", "method": {"name": "r²SCAN with spin–orbit coupling", "program": "dft", "known_error": "In our tests on 11 semiconductors with no atom heavier than tellurium, r²SCAN's split-off energies were typically 5% under the measured ones (in Carrier and Wei, arXiv:cond-mat/0403409), while its gaps are usually too narrow, and its spin splittings have had only one test against measurement (Sakano et al., arXiv:1205.3005)."}, "notes": ["The bands, and so the gap, were made self-consistent with spin–orbit coupling, with no atom moved.", "The crystal has an inversion, which with time reversal keeps every level twofold, so no band's spins are split.", "Coordinates of k are in the reciprocal axes of the conventional cell.", "The remaining notes are on the crystal's structure and ground state.", "The gap in r²SCAN is typically 20 to 30% too narrow, by our tests."], "structure": {"cell": {"a": 12.654, "c": 3.937}, "sites": [["Ba", "1a", 0, 0, 0], ["Ba", "4j", 0.1727, 0.3307, 0], ["Nb", "2f", 0, 0.5, 0.5], ["Nb", "4k", 0.0809, 0.7831, 0.5], ["Nb", "4k", 0.2943, 0.5665, 0.5], ["O", "2e", 0, 0.5, 0], ["O", "4j", 0.0671, 0.7886, 0], ["O", "4j", 0.292, 0.5825, 0], ["O", "4k", 0.0133, 0.3442, 0.5], ["O", "4k", 0.0757, 0.1377, 0.5], ["O", "4k", 0.1555, 0.4994, 0.5], ["O", "4k", 0.2157, 0.7178, 0.5], ["O", "4k", 0.3505, 0.4284, 0.5]], "relaxed_in": "r²SCAN", "starting_structure": "a calculated one from the Open Quantum Materials Database"}, "values": {"r²SCAN_gap_without_the_coupling_eV": 2.31, "r²SCAN_gap_with_the_coupling_eV": 2.31, "valence_top_at": "near k = (0.42, 0.08, 0.5)", "conduction_bottom_at": "near k = (0.08, 0.42, 0)", "valence_spin_splitting_meV": 0, "valence_spin_splitting_coefficient_α_eV_Å": 0, "conduction_spin_splitting_meV": 0, "conduction_spin_splitting_coefficient_α_eV_Å": 0}, "measured": ["Measured on BaNb2O6 (C2221): band gap 3.84 eV (powder, diffuse reflectance).", "Measured on BaNb2O6 (C2221): band gap 3.77 eV (powder, diffuse reflectance)."], "ground_state": {"method": "r²SCAN", "program": "dft", "energy_above_hull_meV_per_atom": 28, "magnetic_order": "none"}, "notes_on_the_results": {"notes": ["Without the coupling, neither edge is a threefold level that lies clear of the other bands, so no split-off energy is given.", "The remaining notes are on the crystal's structure and ground state.", "The crystal lies 28 meV per atom above another structure of this formula, a measured one (COD 1534920) in space group P2_1/c."]}, "run_times": {"this_property": ["r²SCAN+SOC single point with band energies (45 atoms, 16 k-points, with a search for the band edges over many further k-points): 36 s on 16 vCPUs (AMD EPYC)."]}}